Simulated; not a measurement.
{"formula": "La2Ir4Ga3Ge", "space_group": "P-4m2", "property": "relaxed structure and formation energy", "method": {"name": "r²SCAN", "program": "our DFT code", "known_error": "On alloys and other crystals with few anions or none in our tests, it missed measured formation enthalpies by 0.05 eV per atom and volumes by 1.5% on average. Its competing phases and elements may have used any of our builds. Put on one zero, their energies agreed within 0.13 meV per atom in nine of ten, but about one magnetic run in fifty ended in another state."}, "notes": ["A learned potential took the relaxation's first steps, and DFT finished it. No distortion of lower symmetry was looked for, except any that an order of spins or orbitals brings, so the crystal may be unstable against one.", "The values with spin–orbit coupling rest on a further run, with no atom moved. All the others leave it out. In our tests on six compounds, our DFT code and VASP differed by 0.01 eV per atom on average in the coupling's effect on the formation energy.", "The hull is built from a list of measured and predicted phases of these elements, in the same method. Most of those were relaxed by a learned potential and then loosely by DFT, which in a few left the potential's cell as it was.", "In our tests the cohesive energies of 22 transition metals missed by 0.4 eV per atom on average, and a compound carries its elements' errors in proportion.", "The states at the Fermi level are averaged over about 0.1 eV.", "A label such as Ir1 counts that element's sites, in the structure's order.", "The formation energy is relative to double hcp La, fcc Ir, α-Ga and diamond Ge.", "Our list of phases has no other structure of this formula, so none was compared."], "values": {"formation_energy_eV_per_atom": -0.819, "energy_above_hull_meV_per_atom": 27, "cohesive_energy_eV_per_atom": 5.69, "band_gap_eV": 0.0, "states_at_fermi_level_per_eV_per_atom": 0.53, "unenhanced_sommerfeld_coefficient_mJ_per_K2_per_mol_of_atoms": 1.25, "density_g_per_cm3": 11.66, "volume_Å3_per_atom": 18.91, "magnetic_order": "none", "formation_energy_with_spin_orbit_eV_per_atom": -0.805, "band_gap_with_spin_orbit_eV": 0.0, "states_at_fermi_level_with_spin_orbit_per_eV_per_atom": 0.52, "dimensions_of_bonding": 3, "is_polar": false, "nearest_neighbours_Å": {"Ir–Ga": 2.5, "Ir–Ge": 2.51, "La–Ir": 3.25}, "neighbours": {"La": "8 Ir (4 at 3.25 and 4 at 3.35 Å), 6 Ga (4 at 3.29 and 2 at 3.38 Å) and 2 Ge at 3.38 Å", "Ir1 and Ir2": "4 Ga at 2.51 Å, 4 Ir at 3.07 Å and 4 La at 3.25 Å [distorted cuboctahedron]", "Ir3": "3 Ga (1 at 2.50 and 2 at 2.51 Å), 2 Ge at 2.51 Å and 4 La at 3.35 Å", "Ga1": "4 Ir at 2.51 Å, 4 Ge at 3.07 Å and 4 La at 3.38 Å", "Ga2": "5 Ir (1 at 2.50 and 4 at 2.51 Å) and 4 La at 3.29 Å", "Ge": "4 Ir at 2.51 Å, 4 Ga at 3.07 Å and 4 La at 3.38 Å"}, "shortest_distances_of_other_pairs_Å": {"Ga–Ga": 3.96}, "lowest_mixture_of_other_formulas": [{"formula": "LaIr2Ga2", "space_group": "P4/nmm", "share_of_atoms": 0.5, "formation_energy_eV_per_atom": -0.823, "structure_is_from": "OQMD"}, {"formula": "LaIr2GaGe", "space_group": "P4/nmm", "share_of_atoms": 0.5, "formation_energy_eV_per_atom": -0.869, "structure_is_by_analogy": true}], "energy_above_that_mixture_meV_per_atom": 27}, "structure": {"cell": {"a": 4.348, "c": 10.003}, "sites": [["La", "2g", 0, 0.5, 0.2414], ["Ir", "1a", 0, 0, 0], ["Ir", "1b", 0.5, 0.5, 0], ["Ir", "2g", 0, 0.5, 0.6249], ["Ga", "1c", 0.5, 0.5, 0.5], ["Ga", "2g", 0, 0.5, 0.8751], ["Ge", "1d", 0, 0, 0.5]], "relaxed_in": "r²SCAN", "before_relaxation": {"source": "a calculated one from the Alexandria database", "space_group": "P-4m2", "cell": {"a": 4.373, "c": 10.094}, "sites": [["La", "2g", 0, 0.5, 0.2405], ["Ir", "1a", 0, 0, 0], ["Ir", "1b", 0.5, 0.5, 0], ["Ir", "2g", 0, 0.5, 0.6253], ["Ga", "1c", 0.5, 0.5, 0.5], ["Ga", "2g", 0, 0.5, 0.8745], ["Ge", "1d", 0, 0, 0.5]]}}, "notes_on_the_results": {"notes": ["No lower state came from starting with parallel or opposed spins."]}, "run_times": {"relaxation_and_ground_state": ["The learned potential PET-MAD, first guess at the structure, which DFT may not use (10 atoms): 13 s on 4 vCPUs (AMD EPYC).", "Our DFT code, r²SCAN single point, 8 runs (10 atoms): from 11 s (196 k-points, light settings) to 34 s (192 k-points, spin-polarised, light settings) on 4 vCPUs (AMD EPYC), summing to 3.1 min.", "Our DFT code, r²SCAN single point, 4 runs (20 atoms, spin-polarised, light settings): from 19 s (98 k-points) to 32 s (96 k-points) on 16 vCPUs (AMD EPYC), summing to 94 s.", "Our DFT code, r²SCAN relaxation (10 atoms, 196 k-points, 5 steps): 33 s on 4 vCPUs (AMD EPYC).", "Our DFT code, r²SCAN single point with band energies (10 atoms, 256 k-points, bands at 126 k-points): 15 s on 16 vCPUs (AMD EPYC).", "Our DFT code, r²SCAN single point with density of states (10 atoms, 147 k-points, 1,176-point k-mesh for the density of states): 26 s on 4 vCPUs (AMD EPYC).", "Our DFT code, r²SCAN+SOC single point with density of states (10 atoms, 147 k-points, 1,176-point k-mesh for the density of states): 36 s on 16 vCPUs (AMD EPYC).", "Together these used 56 vCPU-minutes."]}}